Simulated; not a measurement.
{"formula": "Ce2HfTiN5", "space_group": "Cmc2_1", "property": "altermagnetism and spin splitting", "method": {"name": "r²SCAN", "program": "dft", "known_error": "Its classing of a given order agreed with a second analysis for all 137 antiferromagnets in our tests, so it is as sure as the calculated order and structure."}, "notes": ["The values leave out spin–orbit coupling.", "The remaining notes are on the crystal's structure and ground state.", "r²SCAN leaves the 4f electron of trivalent Ce at the Fermi level, which can make an insulator a metal. A partly filled 4f shell has several states in r²SCAN, and a calculation can end in one that is up to 0.1 eV per atom above the lowest.", "r²SCAN can give a metal moments that are too large, or that the real one lacks, and can choose the wrong order."], "caution": "Some of these results are doubtful; see the notes after them.", "structure": {"cell": {"a": 3.365, "b": 13.482, "c": 10.455}, "sites": [["Ce", "4a", 0, 0.112, 0], ["Ce", "4a", 0, 0.1398, 0.4079], ["Hf", "4a", 0, 0.2152, 0.6909], ["Ti", "4a", 0, 0.4824, 0.2244], ["N", "4a", 0, 0.0544, 0.6461], ["N", "4a", 0, 0.2803, 0.0394], ["N", "4a", 0, 0.3076, 0.3161], ["N", "4a", 0, 0.3744, 0.684], ["N", "4a", 0, 0.4942, 0.9048]], "relaxed_in": "r²SCAN", "starting_structure": "a calculated one from the Alexandria database"}, "values": {"is_altermagnet": false, "largest_spin_moment_within_a_sphere_μB": 0.45, "best_other_order_less_best_altermagnet_meV_per_magnetic_atom": -0.7}, "ground_state": {"method": "r²SCAN", "program": "dft", "energy_above_hull_meV_per_atom": 39, "magnetic_order": "antiferromagnetic", "kind_of_order_is_decided_in_this_method": false}, "notes_on_the_results": {"notes": ["In the calculated order, spins are parallel out to 3.53 Å, and opposed in all of the Ce1–Ce2 pairs at 3.87 Å and in none at 4.28 Å. An element's sites are numbered as they come in the structure. The real crystal's pattern can be another.", "It isn't an altermagnet, since a translation takes one spin's atoms to the other's, which makes the two spins' bands the same at every k-point. Of the orders that were searched, the best altermagnet lies within 4 meV per Ce of it, which is too close to rank. That compares the best order of each sort on the structure and k-points of the search's rougher runs, and so leaves out what each gains by relaxing.", "The remaining notes are on the crystal's structure and ground state.", "The magnetic order is undecided, since the lowest states are too close to rank with confidence."]}}